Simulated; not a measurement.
{"formula": "AuSb2Se", "space_group": "C2/m", "property": "Mössbauer parameters", "of": {"nucleus": "197Au"}, "method": {"name": "r²SCAN", "program": "dft", "known_error": "Those of linear gold(I) were 11 to 38% too small, and those of square-planar gold(III) up to 1.9 mm/s off, most of all where the measured one is near zero."}, "notes": ["Spin–orbit coupling is left out, which can move the gradients at and beside Au and Sb. In our tests it moved some heavy elements' by next to nothing, and Bi's in Bi₂Se₃ by over half.", "The line was fitted to shifts from −1.47 to +2.45 mm/s, so one outside that range may be further off."], "structure": {"cell": {"a": 6.962, "b": 4, "c": 7.36, "beta": 107.78}, "sites": [["Au", "2a", 0, 0, 0], ["Sb", "4i", 0.2593, 0, 0.7737], ["Se", "2d", 0, 0.5, 0.5]], "relaxed_in": "r²SCAN", "starting_structure": "a calculated one from the Alexandria database"}, "values": {"sites": {"Au": {"isomer_shift_mm_per_s": null, "quadrupole_splitting_mm_per_s": -0.56, "Vzz_1e21_V_per_m2": -5.27, "asymmetry": 0.11, "Vzz_axis": "at 54° to its shortest bond (to Sb)"}}}, "ground_state": {"method": "r²SCAN", "program": "dft", "energy_above_hull_meV_per_atom": 110, "magnetic_order": "none"}, "notes_on_the_results": {"notes": ["The parameters are for atoms at rest. Velocities are for the γ ray of 77.3 keV. The splitting has the sign of eQVzz, for the ground level's tabulated quadrupole moment Q of +547 mb (Stone, IAEA, INDC(NDS)-0833, 2021).", "At Au the isomer shift comes out as +4.25 mm/s.", "At Au, a coarser mesh of k-points changes the quadrupole splitting by 0.07 mm/s.", "By Löwdin's projections in the DFT code, Au's d orbitals hold 9.57 electrons, and dxy + dx²−y² − (dxz + dyz)/2 − dz² is +0.01, with z along the axis of Vzz. These counts move charge from anions to cations, so they compare only between sites with like neighbours, and to about 0.03 electron. A positive imbalance makes Vzz more positive, but uneven p orbitals, which aren't counted, often outweigh it.", "The isomer shift is against a source in Pt, from the density at the nucleus by a straight line that is fitted to the measured shifts of 12 sites. It misses those by nearly a fifth of their range, so the shift isn't given as a value.", "The remaining notes are on the crystal's structure and ground state.", "The crystal's structure is within 0.1 Å of space group R-3m."]}, "run_times": {"this_property": ["r²SCAN single point with electric field gradients (4 atoms, 10,192 k-points): 40 s on 16 vCPUs (Intel Xeon).", "r²SCAN single point with electric field gradients on a coarser k-mesh as a check (4 atoms, 4,410 k-points): 2.7 min on 4 vCPUs (Intel Xeon).", "r²SCAN single point (4 atoms, 2,312 k-points): 9 s on 16 vCPUs (AMD EPYC).", "Together these used 24 vCPU-minutes."]}}